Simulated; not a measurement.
{"formula": "AgGaSnSe4", "space_group": "I-4", "property": "electronic permittivity and Born charges", "method": {"name": "HSE06 perturbation theory, with the ions held, on the structure from r²SCAN+rVV10", "program": "dft", "known_error": "In our tests of HSE06 on 19 crystals without moments, the electronic permittivity was typically 2% from the measured one, and at worst 35% too low."}, "notes": ["The indices and the reflectance, at normal incidence, hold well below the gap and above the vibrations, and the polarisability is by Clausius and Mossotti's relation. A single permittivity is a mean over directions, and the single index and the reflectance follow from the mean electronic permittivity. The principal indices are listed lowest first, and the birefringence is their spread.", "Tensors have x along a and y in the plane of a and b, and a Born tensor is that of the atom at its site's listed position, with a row for each direction of the field.", "The structure's stability wasn't tested in HSE06.", "The values leave out spin–orbit coupling.", "The remaining notes are on the crystal's structure and ground state.", "r²SCAN+rVV10 puts Cu's and Ag's filled d levels too high, so such a compound's gap is typically 0.6 to 1.1 eV too narrow, and can close."], "caution": "Some of these results are doubtful; see the notes after them.", "values": {"electronic_permittivity": 7.0, "refractive_index": 2.65, "principal_refractive_indices": [2.632, 2.632, 2.671], "birefringence": 0.039, "reflectance_below_the_gap": 0.204, "electronic_polarisability_Å3_per_formula_unit": 29.5, "electronic_permittivity_tensor": [[6.93, 0, 0], [0, 6.93, 0], [0, 0, 7.14]], "born_charges_e": [{"site": "Ag", "mean": 1.06, "tensor": [[1.15, -0.06, 0], [0.06, 1.15, 0], [0, 0, 0.87]]}, {"site": "Ga", "mean": 2.69, "tensor": [[2.58, 0.96, 0], [-0.96, 2.58, 0], [0, 0, 2.91]]}, {"site": "Sn", "mean": 3.06, "tensor": [[2.92, -0.38, 0], [0.38, 2.92, 0], [0, 0, 3.34]]}, {"site": "Se", "mean": -1.7, "tensor": [[-1.97, -0.33, -0.68], [-0.08, -1.36, 0.05], [-0.67, 0.2, -1.78]]}]}, "structure": {"cell": {"a": 5.834, "c": 10.883}, "sites": [["Ag", "2a", 0, 0, 0], ["Ga", "2b", 0, 0, 0.5], ["Sn", "2c", 0, 0.5, 0.25], ["Se", "8g", 0.2153, 0.2519, 0.6329]], "relaxed_in": "r²SCAN+rVV10", "starting_structure": "a calculated one from the Materials Project"}, "ground_state": {"method": "r²SCAN+rVV10", "program": "dft", "energy_above_hull_meV_per_atom": 10, "magnetic_order": "none"}, "notes_on_the_results": {"notes": ["Where the gap without exact exchange is narrow or closed, as it is here, HSE06's electronic permittivity can be far off."]}, "run_times": {"this_property": ["HSE06 single point (7 atoms, 4×4×4 k-mesh): 39 s on 16 vCPUs (Intel Xeon).", "HSE06 DFPT permittivity and Born charges with their ground state (7 atoms, 4×4×4 k-mesh, further k-points of its own for the field's response): 2.3 min on 32 vCPUs (Intel Xeon).", "Together these used 85 vCPU-minutes."]}}